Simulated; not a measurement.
{"title": "A matched pair for the selective deposition of HfO₂: HfCp(NMe₂)₃, with PhNMe₂ as the inhibitor, on W(110) and on Si₃N₄", "precursor": "HfCp(NMe₂)₃ [(cyclopentadienyl)tris(dimethylamido)hafnium]", "inhibitor": "PhNMe₂ [N,N-dimethylaniline]", "co-reactant": "H₂O [water]", "series": ["Selective deposition: each precursor, after PhNMe₂ [N,N-dimethylaniline], on two surfaces. The first is bare W(110), and the second is amorphous Si₃N₄ with 4.3 NH₂ and 4.3 NH per nm²", "Selective deposition: HfCp(NMe₂)₃ [(cyclopentadienyl)tris(dimethylamido)hafnium], after each inhibitor, on two surfaces. The first is bare W(110), and the second is amorphous Si₃N₄ with 4.3 NH₂ and 4.3 NH per nm²"], "method": "Plane-wave PAW DFT, on periodic slabs. Learned potentials quenched any glass and proposed the poses and paths, and r²SCAN+rVV10 refined the lowest, so it gives the structures, bond lengths and charges. The other functionals' energies are single points on those structures, with hybrids only where the slab has a gap. A lower pose or path may exist, and only a few sorts of first reaction were searched. On a layer those were up to three sorts at what is left of the surface, and one attack on the inhibitor.", "known_errors": "Such calculations failed our test of whether they predict a measured selectivity. A kinetic rule, which we fixed beforehand, turned their energies into a call of growth on one surface, on the other, or with no selectivity. It was right for 22 of 50 published cases (44%), where always saying “no selectivity” is right for 25. Of the 25 selective cases it got 6 and had 3 backwards, and it called 9 of the other 25 selective. Where all the functionals agreed it was right for 19 of 38. On 24 further cases it got 11, as does that same guess. This tests the slabs, the energies and that rule together, and says nothing of any one energy's accuracy. The simpler comparisons of rates that are given here weren't tested themselves, and neither they nor the methods' agreement should be read as a forecast of whether or where a film grows. Each surface is one small, ideal patch, which is taken to stay as it is. A rate is that of the most reactive site that was found, however scarce, so a face with few such sites can seem as reactive as one with many. Steps, grain boundaries, dirt, later reactions, the precursor's decomposition in the gas and the growth of nuclei are left out, so a ratio of first steps' rates isn't a film's selectivity. This method's transition states missed our check against measurements: r²SCAN+rVV10 put 18 of 19, mostly of small molecules on silicon and metals, lower against the gas than experiments do, and was off by 0.38 eV on average (76% of their mean size, or 3.7 decades in a rate at 250 °C), and rev-vdW-DF2 by 0.30 eV (59%). A second check judged r²SCAN+rVV10's mean errors by pass marks that we fixed beforehand. Its measurements are mostly of small molecules, and its desorptions mostly of weakly bound ones, near 200 K. The 55 free-energy barriers to desorption from metals were 22% off, mostly too high, which passes, but is no better than guessing one value for all (rev-vdW-DF2 was 30% off, mostly too low, and misses). Without Au and Ag r²SCAN+rVV10's error is 32%, which would miss. The 31 on bare oxides and graphite were 18% off, which passes (rev-vdW-DF2 was 29% off, and misses). The 20 prefactors of desorption were 1.5 decades off, mostly too high, which only just passes, but is no better than guessing one value for all. The 16 free-energy barriers to a first reaction on metals were 26% off, mostly too low, which misses (rev-vdW-DF2 was 26% off, mostly too low, and misses). The 14 free-energy barriers to a layer's decomposition on metals were 51% off, mostly too high, which misses, and is no better than guessing one value for all (rev-vdW-DF2 was 50% off, and misses). The worst was four times too high, in a perfect layer that left its fragments no free site, and 3 more layers gave no value. The 10 chances that a precursor reacts at a collision were 4.2 decades off, too high in 8, which misses, and is no better than guessing one value for all (rev-vdW-DF2 was 4.0 decades off, too high in 8, and misses). About half of those references are our estimates from the dose that saturates a face, whereas the calculation is for its best site. The 12 chances that H₂ or CH₄ reacts at a collision with a metal were 1.6 decades off, too high in 12, which passes (rev-vdW-DF2 was 1.0 decades off, too high in 10, and passes). The 43 full layers' densities were 27% off, which misses. On metals the outcome was right for 42 of 43 molecules that react on heating, and 18 of 27 that leave whole, which misses. Another 5 of its slowest cases hadn't ended. No rate was checked for a precursor of Mo, Ru or Hf, on a native oxide, or for any precursor on a layer. The Si₃N₄ slab isn't in its lowest form. The values here count from the slab as it was prepared, unless they say otherwise.", "definitions": "Energies are electronic ones, in eV, with no zero-point term. A binding energy, a top and a reaction energy count from the surface and the molecule apart, and are negative where they lie lower. A reaction's top is its highest saddle, or what stands in for one, and its products may lie higher still. Its barrier is that top above the whole molecule's bound state, as it's given. No barrier was searched between that state and the gas or a path's start, so the desorption barrier is taken as the binding's size. A reaction's values are those of the site where its path was followed, and its product may lie lower at another. A table of the fastest reaction's rates takes each method's own fastest at each temperature. But on a layer each reaction's way in from the gas was followed too, and gives the top where it's the harder step. A layer's loss counts from the intact layer, with any co-reactant apart. It's that of one of the better-held molecules, so a weaker one may go sooner, and the last ones later. A method that has no value for it is given r²SCAN+rVV10's in the fates. Those and the uptakes are a freshly dosed layer's, before any co-reactant. A star marks what is bound to the surface, and ·H a molecule or ligand that has taken up a hydrogen.", "rates": {"about": "Rates are by transition-state theory, from each named method's energies on r²SCAN+rVV10's structures, with a value for each temperature. The spread is the range of the methods' logarithms. rev-vdW-DF2 and optB88-vdW are close kin, so their agreement shows little. Gases are ideal, with their translation, rigid rotation, symmetry number and spin. Calculated vibrations are r²SCAN+rVV10's harmonic ones, of the whole molecule and of the surface's light atoms that it engages. A small imaginary one counts as real, and any under 50 cm⁻¹ is raised to that. Estimated vibrations come from a rule of ours, which turns a gas's rigid motions into soft vibrations and is fitted to calculated ones, so their prefactors are only typical ones. On 919 calculated states, most of them outside that fit, it misses the free energy's thermal part by 12% on average (about 13-fold in a rate at 280 °C), and by far more with bulky ligands, so it's shifted to match a like calculated state where there is one. For a bulky precursor that is bonded or reacting on an insulator's layer, that shift instead comes from fits of ours to how tightly its structure is held, made on about 4,000 calculated states. With each face left out in turn, they miss those states' thermal part by 5% on average (about threefold in a rate at 250 °C). They're less sure in the most crowded states, and at a top that is no saddle. On a conductor's layer the same fits are used, and are less sure, since they were made on insulators. They're corrected there by half of their mean miss on the clean face, for that precursor or else for others. Every site is taken to cover 0.2 nm², to match the calculated one, to ignore its neighbours and to trap each molecule that strikes it while it's empty. Desorption follows from that by detailed balance. “At once” marks a constant over kT/h, about 10¹³ s⁻¹, where this theory fails and no spread is given. A reaction's rate is how fast an unreacted site is converted for good, if that were its only reaction. A product can fall back until its by-product leaves, or until a further step uses it up, which is assumed to take a second. Only the time that a site spends unreacted is counted, so a rate can exceed that step's. A layer's group that leaves as a molecule counts as lost only once it's in the gas. An H atom that splits off an arriving molecule on a metal is assumed not to return. The rate includes the wait for a molecule, so it can't exceed the collisions, and methods that all reach that limit may still differ on the barrier. Tunnelling, other conformers and a weakly bound molecule's free gliding are left out, so the spread isn't the whole error. These are single steps on an ideal face, and not rates of growth.", "celsius": [150, 250, 350], "pressures_Pa": {"precursor": 10, "inhibitor": 100, "co-reactant": 100}}, "surfaces": {"W(110)": {"is": "bare W(110)", "work_function_eV": {"r²SCAN+rVV10": 4.99}}, "Si₃N₄": {"is": "amorphous Si₃N₄ with 4.3 NH₂ and 4.3 NH per nm²", "note": "This is one patch of 1.2 nm² of one glass, whose sites differ from each other and from other patches'. Its top has tetrahedra that share an edge, which may be unusually reactive.", "slab's_band_edges_from_the_vacuum_eV": {"r²SCAN+rVV10": {"highest_filled": -4.53, "lowest_empty": -0.76}, "HSE06-D3(BJ)": {"highest_filled": -5.15, "lowest_empty": -0.75}}}}, "precursor_on_the_clean_surfaces": {"W(110)": {"cell": "1.13 nm², 64 atoms before the gas, 3×3 k-points and 510 eV", "doubts": ["Some of these results are doubtful; see the notes after them."], "whole_molecule": {"held_by": "3 bonds between its Hf and the face's W, 7 bonds between its C and the face's W and 2 bonds between its N and the face's W", "shortest_distances_Å": {"its Hf to the face's W": 2.91, "its C to the face's W": 2.22, "its N to the face's W": 2.3}, "its_most_stretched_bond": "Hf–C, by 90%", "bader_charge_of_the_bound_molecule_e": -1.34, "binding_energy_eV": {"r²SCAN+rVV10": -4.46, "rev-vdW-DF2": -3.85, "optB88-vdW": -3.6, "spread": "0.86 eV (19%)"}, "vibrations": "calculated", "desorption": {"log10_prefactor_per_second_at_250_C": 22.3, "log10_rate_constant_per_second": {"r²SCAN+rVV10": [-31.5, -21.2, -14.2], "rev-vdW-DF2": [-24.2, -15.3, -9.3], "optB88-vdW": [-21.2, -12.9, -7.2], "spread": [10.3, 8.3, 7.0]}}}, "fastest_reaction_by_r²SCAN+rVV10_at_250_C": {"equation": "HfCp(NMe₂)₃ → C₁₁H₂₂HfN₃* + H*, by C–H scission", "doubts": ["Its top is the highest structure on the lowest way through all that DFT's search calculated, and may be no true saddle.", "Some of these results are doubtful; see the notes after them."], "sort": "scission of one of its C–H bonds", "lengths_at_its_top_Å": {"C–H, parting": 1.48}, "bader_charge_of_the_gas's_atoms_at_its_end_e": -2.16, "barrier_eV": {"r²SCAN+rVV10": 0.51, "rev-vdW-DF2": 0.52, "optB88-vdW": 0.62, "spread": "0.11 eV (22%)"}, "vibrations": "calculated", "log10_prefactor_per_second_at_250_C": 12.9, "notes_on_the_results": {"doubts": ["An approximate top stands in for its transition state, so its rate is rough.", "On its path the molecule comes near its periodic image, so the values include that contact."]}}, "log10_rate_of_the_fastest_reaction_per_site_per_second": {"r²SCAN+rVV10": [4.1, 4.1, 4.0], "rev-vdW-DF2": [4.1, 4.1, 4.0], "optB88-vdW": [4.1, 4.1, 4.0], "spread": [0.0, 0.0, 0.0]}, "other_reactions": [{"equation": "HfCp(NMe₂)₃ → Hf(C₅H₅)(NMe₂)₂* + NMe₂*", "doubts": ["Some of these results are doubtful; see the notes after them."], "notes_on_the_results": {"doubts": ["On its path the molecule comes near its periodic image, so the values include that contact.", "Its reaction energy is that of a lower form of the product, to which no way was calculated."]}}, {"equation": "HfCp(NMe₂)₃ → Hf(NMe₂)₃* + C₅H₅*", "no_result": "DFT followed it, but its top, its product or its rate was unsound, so its values are left out. As calculated it wasn't clearly faster than those that are given, though it might be."}], "notes_on_the_results": {"doubts": ["The bound molecule comes within 2.2 Å of its periodic image, so its energy includes that contact.", "The bound molecule has a bond far longer than in the gas (Hf–C, by 90%), so it's only loosely called whole. Its binding, and the barriers that count from it, are those of a molecule that has already opened or partly come apart."]}}, "Si₃N₄": {"cell": "1.16 nm², 105 atoms before the gas, 1×1 k-points and 510 eV", "doubts": ["Some of these results are doubtful; see the notes after them."], "whole_molecule": {"held_by": "1 hydrogen bond between its N and the face's H", "shortest_distances_Å": {"its N to the face's H": 2.15}, "bader_charge_of_the_bound_molecule_e": 0.0, "binding_energy_eV": {"r²SCAN+rVV10": -1.09, "rev-vdW-DF2": -0.96, "optB88-vdW": -1.28, "HSE06-D3(BJ)": -1.22, "ωB97M-V": -1.21, "spread": "0.32 eV (29%)"}, "vibrations": "calculated", "desorption": {"log10_prefactor_per_second_at_250_C": 19.2, "log10_rate_constant_per_second": {"r²SCAN+rVV10": [7.5, 9.8, 11.3], "rev-vdW-DF2": [9.1, 11.1, 12.3], "optB88-vdW": [5.3, 8.0, 9.8], "HSE06-D3(BJ)": [6.1, 8.6, 10.3], "ωB97M-V": [6.1, 8.6, 10.3], "spread": [3.8, 3.1, 2.5]}}}, "fastest_reaction_by_r²SCAN+rVV10_at_250_C": {"equation": "N–H* + HfCp(NMe₂)₃ → N–Hf(C₅H₅)(NMe₂)₂* + HNMe₂", "sort": "exchange of its NMe₂ with the face's N–H", "lengths_at_its_top_Å": {"N–H, parting": 1.25, "H–N, forming": 1.35, "Hf–N, forming": 2.56}, "barrier_eV": {"r²SCAN+rVV10": 0.61, "rev-vdW-DF2": 0.66, "optB88-vdW": 0.67, "HSE06-D3(BJ)": 0.62, "ωB97M-V": 0.67, "spread": "0.06 eV (10%)"}, "reaction_energy_with_the_by_product_in_the_gas_eV": {"r²SCAN+rVV10": -0.83, "rev-vdW-DF2": -0.72, "optB88-vdW": -0.96, "HSE06-D3(BJ)": -1.06, "ωB97M-V": -1.0, "spread": "0.34 eV (41%)"}, "desorption_barrier_of_the_by_product_eV": {"r²SCAN+rVV10": 0.34, "rev-vdW-DF2": 0.2, "optB88-vdW": 0.33, "HSE06-D3(BJ)": 0.26, "ωB97M-V": 0.4, "spread": "0.20 eV (59%)"}, "vibrations": "calculated", "log10_prefactor_per_second_at_250_C": 11.1}, "log10_rate_of_the_fastest_reaction_per_site_per_second": {"r²SCAN+rVV10": [1.5, 0.4, -0.4], "rev-vdW-DF2": [-0.6, -1.3, -1.8], "optB88-vdW": [3.0, 1.6, 0.7], "HSE06-D3(BJ)": [2.8, 1.5, 0.6], "ωB97M-V": [2.2, 1.0, 0.2], "spread": [3.6, 2.9, 2.5]}, "other_reactions": [{"equation": "N–H* + HfCp(NMe₂)₃ → N–Hf(NMe₂)₃* + CpH", "doubts": ["Some of these results are doubtful; see the notes after them."], "r²SCAN+rVV10": {"reaction_energy_with_the_by_product_in_the_gas_eV": -0.12}, "notes_on_the_results": {"doubts": ["On its path the molecule comes near its periodic image, so the values include that contact."]}}, {"equation": "HfCp(NMe₂)₃ → HfC₁₁H₂₃N₃*, with new covalent bonds", "no_result": "DFT followed it, but its top, its product or its rate was unsound, so its values are left out. As calculated it wasn't clearly faster than those that are given, though it might be."}], "notes_on_the_results": {"doubts": ["The search for poses also met a reacted state at about -1.5 eV in r²SCAN+rVV10, below the bound molecule and every product on the surface that is given. No path to it is given, so the molecule may be held more firmly than these values and rates suggest."]}}}, "inhibitor_on_the_clean_surfaces": {"W(110)": {"cell": "1.13 nm², 64 atoms before the gas, 3×3 k-points and 510 eV", "whole_molecule": {"held_by": "9 bonds between its C and the face's W and 1 bond between its N and the face's W", "shortest_distances_Å": {"its C to the face's W": 2.19, "its N to the face's W": 2.33}, "its_most_stretched_bond": "N–C, by 6%", "bader_charge_of_the_bound_molecule_e": -1.16, "binding_energy_eV": {"r²SCAN+rVV10": -3.79, "rev-vdW-DF2": -3.26, "optB88-vdW": -2.99, "spread": "0.80 eV (21%)"}, "vibrations": "calculated", "desorption": {"log10_prefactor_per_second_at_250_C": 20.5, "log10_rate_constant_per_second": {"r²SCAN+rVV10": [-25.0, -16.2, -10.4], "rev-vdW-DF2": [-18.7, -11.2, -6.1], "optB88-vdW": [-15.5, -8.6, -3.9], "spread": [9.5, 7.6, 6.5]}}}, "fastest_reaction_by_r²SCAN+rVV10_at_250_C": {"equation": "PhNMe₂ → C₈H₁₀N* + H*, by C–H scission", "sort": "scission of one of its C–H bonds", "lengths_at_its_top_Å": {"C–H, parting": 1.44}, "bader_charge_of_the_gas's_atoms_at_its_end_e": -2.11, "barrier_eV": {"r²SCAN+rVV10": 0.83, "rev-vdW-DF2": 0.8, "optB88-vdW": 0.9, "spread": "0.10 eV (12%)"}, "top_eV": {"r²SCAN+rVV10": -2.96, "rev-vdW-DF2": -2.46, "optB88-vdW": -2.09, "spread": "0.87 eV (29%)"}, "reaction_energy_eV": {"r²SCAN+rVV10": -4.55, "rev-vdW-DF2": -3.88, "optB88-vdW": -3.47, "spread": "1.08 eV (24%)"}, "vibrations": "calculated", "log10_prefactor_per_second_at_250_C": 13.0}, "log10_rate_of_the_fastest_reaction_per_site_per_second": {"r²SCAN+rVV10": [4.8, 5.3, 5.3], "rev-vdW-DF2": [5.0, 5.3, 5.3], "optB88-vdW": [4.0, 5.2, 5.3], "spread": [1.0, 0.1, 0.0]}}, "Si₃N₄": {"cell": "1.16 nm², 105 atoms before the gas, 1×1 k-points and 510 eV", "whole_molecule": {"held_by": "no bond or hydrogen bond, going by distances", "shortest_distances_Å": {"its H to the face's H": 2.02}, "bader_charge_of_the_bound_molecule_e": -0.02, "binding_energy_eV": {"r²SCAN+rVV10": -0.8, "rev-vdW-DF2": -0.71, "optB88-vdW": -0.93, "HSE06-D3(BJ)": -0.9, "ωB97M-V": -0.9, "spread": "0.22 eV (28%)"}, "vibrations": "calculated", "desorption": {"log10_prefactor_per_second_at_250_C": 17.5, "log10_rate_constant_per_second": {"r²SCAN+rVV10": [9.3, 10.9, 11.9], "rev-vdW-DF2": [10.3, 11.7, 12.6], "optB88-vdW": [7.7, 9.6, 10.8], "HSE06-D3(BJ)": [8.1, 9.9, 11.1], "ωB97M-V": [8.1, 9.9, 11.1], "spread": [2.6, 2.1, 1.8]}}}, "reactions": "None was found, of the sorts that are searched."}}, "inhibitor_layers": {"W(110)": {"form": "a layer of C₈H₁₀N from PhNMe₂, held by C–W and N–W bonds (PhNMe₂ → C₈H₁₀N* + ½ H₂)", "doubts": ["Some of these results are doubtful; see the notes after them."], "molecules_in_the_cell": 3, "molecules_per_nm2": 2.0, "height_Å": 4.3, "bonds_to_the_face": {"C–W": {"for_each_molecule": 11.3, "mean_Å": 2.4}, "N–W": {"for_each_molecule": 1.0, "mean_Å": 2.2}}, "share_of_the_face_hidden_from_above": 0.94, "widest_opening_from_above_Å": 1.7, "widest_opening_with_one_missing_Å": 6.1, "energy_of_adding_the_first_eV": {"r²SCAN+rVV10": -3.49, "rev-vdW-DF2": -3.0, "optB88-vdW": -2.69, "spread": "0.80 eV (23%)"}, "loss_by_H₂O": {"equation": "C₈H₁₀N* + H₂O → PhNMe₂ + OH*", "doubts": ["Some of these results are doubtful; see the notes after them."], "top_eV": {"r²SCAN+rVV10": 1.07, "rev-vdW-DF2": 1.13, "optB88-vdW": 1.08, "spread": "0.06 eV (6%)"}, "reaction_energy_with_the_by_product_in_the_gas_eV": {"r²SCAN+rVV10": 1.77, "rev-vdW-DF2": 1.44, "optB88-vdW": 1.06, "spread": "0.71 eV (40%)"}, "vibrations": "calculated", "log10_rate_per_molecule_per_second": {"r²SCAN+rVV10": [-13.5, -9.2, -7.0], "rev-vdW-DF2": [-11.6, -9.1, -7.3], "optB88-vdW": [-11.0, -8.6, -6.9], "spread": [2.5, 0.6, 0.4]}, "notes_on_the_results": {"doubts": ["Another proposed path, which might be lower, came to nothing in DFT.", "A stretch of its way has no located saddle, and a higher one may lie there.", "The layer is crowded, in that its weakest molecule gains 0.9 eV less than a lone one in r²SCAN+rVV10. Any one molecule's loss can relieve that, so a fast loss may only thin the layer."]}}, "notes_on_the_results": {"doubts": ["The program warned of the cell with 4 molecules (density in vacuum)."]}}, "Si₃N₄": {"no_layer": "No layer was built, since by r²SCAN+rVV10 the whole molecule leaves within a second even at 100 °C, and no reaction that was found would leave a lasting product within an hour at 1 kPa and up to 400 °C."}}, "precursor_on_a_full_layer": {"W(110)": {"cell": "1.48 nm², with 141 atoms in the slab and its layer, 2×2 k-points and a cutoff of 510 eV", "not_searched": ["No attack on the inhibitor was searched, since none of the usual sorts suits it and this precursor.", "The clean face's reaction HfCp(NMe₂)₃ → Hf(NMe₂)₃* + C₅H₅* wasn't searched here."], "whole_molecule": {"held_by": "no bond or hydrogen bond, going by distances", "shortest_distances_Å": {"its H to an inhibitor's H": 2.13}, "height_of_its_Hf_above_the_undisturbed_layer's_highest_heavy_atom_Å": 3.3, "bader_charge_of_the_bound_molecule_e": -0.01, "binding_energy_eV": {"r²SCAN+rVV10": -0.94, "rev-vdW-DF2": -0.81, "optB88-vdW": -1.1, "spread": "0.29 eV (31%)"}, "vibrations": "estimated", "desorption": {"log10_prefactor_per_second_at_250_C": 19.1, "log10_rate_constant_per_second": {"r²SCAN+rVV10": [9.3, 11.2, 12.4], "rev-vdW-DF2": [10.7, 12.4, "at once"], "optB88-vdW": [7.3, 9.6, 11.1], "spread": [3.4, 2.8, null]}}}, "fastest_reaction_by_r²SCAN+rVV10_at_250_C": {"equation": "HfCp(NMe₂)₃ → C₁₁H₂₂HfN₃* + H*, by C–H scission", "doubts": ["Some of these results are doubtful; see the notes after them."], "sort": "scission of one of its C–H bonds", "lengths_at_its_top_Å": {"C–H, parting": 1.9}, "barrier_eV": {"r²SCAN+rVV10": 1.73, "rev-vdW-DF2": 1.7, "optB88-vdW": 1.75, "spread": "0.05 eV (3%)"}, "top_eV": {"r²SCAN+rVV10": 0.8, "rev-vdW-DF2": 0.88, "optB88-vdW": 0.65, "spread": "0.23 eV (29%)"}, "reaction_energy_eV": {"r²SCAN+rVV10": -0.06, "rev-vdW-DF2": 0.14, "optB88-vdW": -0.1, "spread": "0.24 eV"}, "vibrations": "estimated", "log10_prefactor_per_second_at_250_C": 12.1, "notes_on_the_results": {"doubts": ["By r²SCAN+rVV10 at 250 °C its H could return within a second, so its rate holds only if that H is carried off.", "Its product has a HfC₁₁H₂₂N₃ with no bond to the face or the layer. Whether that would stay wasn't calculated."]}}, "log10_rate_of_the_fastest_reaction_per_site_per_second": {"r²SCAN+rVV10": [-11.2, -9.7, -8.6], "rev-vdW-DF2": [-12.2, -10.5, -9.3], "optB88-vdW": [-9.5, -8.3, -7.4], "spread": [2.7, 2.2, 1.9]}}}, "precursor_on_a_layer_with_one_molecule_missing": {"W(110)": {"cell": "1.48 nm², with 122 atoms in the slab and its layer, 2×2 k-points and a cutoff of 510 eV", "not_searched": ["No further reaction was searched, since in the learned potential the precursor reacts freely with the face itself."], "whole_molecule": {"held_by": "bonding of its C to the face's W", "shortest_distances_Å": {"its C to the face's W": 2.15}, "height_of_its_Hf_above_the_undisturbed_layer's_highest_heavy_atom_Å": 1.0, "bader_charge_of_the_bound_molecule_e": -1.19, "binding_energy_eV": {"r²SCAN+rVV10": -2.15, "rev-vdW-DF2": -1.78, "optB88-vdW": -1.76, "spread": "0.39 eV (18%)"}, "vibrations": "estimated", "desorption": {"log10_prefactor_per_second_at_250_C": 20.7, "log10_rate_constant_per_second": {"r²SCAN+rVV10": [-5.5, -0.5, 2.9], "rev-vdW-DF2": [-1.1, 3.1, 5.9], "optB88-vdW": [-0.8, 3.3, 6.1], "spread": [4.7, 3.8, 3.2]}}}, "fastest_reaction_by_r²SCAN+rVV10_at_250_C": {"equation": "HfCp(NMe₂)₃ → C₁₁H₂₂HfN₃* + H*, by C–H scission", "sort": "scission of one of its C–H bonds", "lengths_at_its_top_Å": {"C–H, parting": 1.51}, "barrier_eV": {"r²SCAN+rVV10": 0.62, "rev-vdW-DF2": 0.56, "optB88-vdW": 0.45, "spread": "0.17 eV (27%)"}, "top_eV": {"r²SCAN+rVV10": -1.53, "rev-vdW-DF2": -1.22, "optB88-vdW": -1.31, "spread": "0.31 eV (20%)"}, "reaction_energy_eV": {"r²SCAN+rVV10": -2.73, "rev-vdW-DF2": -2.33, "optB88-vdW": -2.46, "spread": "0.40 eV (15%)"}, "vibrations": "estimated", "log10_prefactor_per_second_at_250_C": 14.0}, "log10_rate_of_the_fastest_reaction_per_site_per_second": {"r²SCAN+rVV10": [4.1, 4.1, 4.0], "rev-vdW-DF2": [4.1, 4.1, 4.0], "optB88-vdW": [4.1, 4.1, 4.0], "spread": [0.0, 0.0, 0.0]}}}, "comparison": {"about": "These are calculated steps on ideal slabs, and no forecast of whether or where a film grows, even where the methods agree. A rule that we built on such steps called 22 of 50 published cases of selective deposition rightly (44%), where always saying “no selectivity” gets 25. What follows comes from the same states as the rates above. The precursor's uptake is how often an empty site gains it for at least a second. Where the bound molecule stays that long, every collision is assumed to count, less any that a calculated saddle before that state turns back. Otherwise it's the collisions times the chance of its likeliest reaction that leaves its central atom there. It has a range where a product can fall back or carry that atom off, or where the whole molecule, if it ignored its neighbours, would fill most sites but leaves within a second, as the further step that uses that state up takes a second or no time. Where r²SCAN+rVV10 has a by-product leave within that second, its calculated exit is the further step, and gives no range. By our own criterion the inhibitor stays where a lone molecule takes the layer's form within 100 s at 100 Pa, and then can't return to the gas within a second. A form that loses an H to a metal, or an acidic one to a bare metallic nitride's N or a metal's adsorbed O (whose hop to the metal is assumed), stays instead unless it's over 0.2 eV uphill in free energy, with that H adsorbed or gone as H₂ at 0.1 Pa, and always where we lack the H's energy. The layer is then taken to be complete, unless heat removes one of its molecules, or takes one over the top of a scission on a metal (other than a β hydrogen's), within a second, which may only thin it, and the precursor then has no rate. Nor has it where a form that wouldn't last crosses such a top, or loses one of two fragments other than H, sooner than it returns to the gas. Otherwise, where no form stays the surface is taken to be clean, though a few molecules may still break there, and where only another form does, whose layer wasn't calculated, the precursor has no rate. A layer is full by our own cut-off on what a further molecule gains, and a missing molecule's site is as it was before the inhibitor came. Further bonds, cross-links and reactions of a molecule's leftover ligands are left out, and only a few sorts of loss were searched. A form that has given off a by-product is assumed not to return, though on a hydroxylated oxide it might, by taking a neighbouring OH's proton.", "the_inhibitor's_fate": {"W(110)": {"note": "These leave out its decomposition, which has no calculated rate.", "r²SCAN+rVV10": ["stays unless it decomposes", "stays unless it decomposes", "stays unless it decomposes"], "rev-vdW-DF2": ["stays unless it decomposes", "stays unless it decomposes", "stays unless it decomposes"], "optB88-vdW": ["stays unless it decomposes", "stays unless it decomposes", "stays unless it decomposes"]}, "Si₃N₄": {"r²SCAN+rVV10": ["doesn't stay", "doesn't stay", "doesn't stay"], "rev-vdW-DF2": ["doesn't stay", "doesn't stay", "doesn't stay"], "optB88-vdW": ["doesn't stay", "doesn't stay", "doesn't stay"], "HSE06-D3(BJ)": ["doesn't stay", "doesn't stay", "doesn't stay"], "ωB97M-V": ["doesn't stay", "doesn't stay", "doesn't stay"]}}, "log10_of_the_precursor's_uptake_on_W(110)_over_that_on_Si₃N₄": {"without the inhibitor": {"r²SCAN+rVV10": [2.6, 3.7, 4.4], "rev-vdW-DF2": [4.7, 5.4, 5.8], "optB88-vdW": [1.1, 2.4, 3.3], "spread": [3.6, 3.0, 2.5]}}, "at_250_C": {"the inhibitor": "By r²SCAN+rVV10, on W(110) the inhibitor stays unless it decomposes, and on Si₃N₄ it doesn't stay. On W(110) no rate is given for the layer's loss by heat.", "without the inhibitor": "By r²SCAN+rVV10, on W(110) the precursor binds by 4.5 eV and stays, and is assumed to be taken up at every collision, which is an upper limit, as any barrier on its way in is left out. On W(110) its bound state already has a bond far longer than in the gas, and so is partly reacted. On Si₃N₄ the precursor is taken up by reacting (N–H* + HfCp(NMe₂)₃ → N–Hf(C₅H₅)(NMe₂)₂* + HNMe₂), at about 10^0 s⁻¹. On Si₃N₄ a reaction whose path wasn't found could be faster. Its calculated uptake is at least tenfold faster on W(110) by all 3 methods. It's over 1 s⁻¹ on both by r²SCAN+rVV10 and optB88-vdW."}}, "run_times": {"about": "Measured hours of all the calculations that this pair draws on, most of which other records share. A card is a GPU.", "programs": ["dft", "dft", "PET-MAD-S 1.6.0", "simple-dftd3 1.7"], "r²SCAN+rVV10": {"core_hours": 1742.6, "card_hours": 0.26}, "rev-vdW-DF2": {"core_hours": 137.89}, "optB88-vdW": {"core_hours": 119.28}, "HSE06-D3(BJ)": {"core_hours": 1.11, "card_hours": 0.07}, "ωB97M-V": {"core_hours": 2.22, "card_hours": 0.12}, "searches, and other runs": {"core_hours": 326.69, "card_hours": 0.14}}}